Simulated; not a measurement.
{"formula": "Sr3Zn2Al4", "space_group": "P-6m2", "property": "optical response and colour of a metal", "method": {"name": "r²SCAN", "program": "dft", "known_error": "In our tests on 21 metals, its reflectance near 633 nm missed the measured one by 4 percentage points in the median, but by 19 to 28 in copper, TiN and AuAl₂, and in an earlier test by 38 in VN."}, "notes": ["The spectrum is that of independent particles, without local fields or spin–orbit coupling. The free electrons' damping isn't calculated, but taken as 0.1 eV. The transitions between bands are smeared by 0.1 eV, and their lifetimes, which would smooth peaks and dips, are left out.", "A reflectance is a flat surface's at normal incidence, and the colour is that of its mirror reflection in daylight. They and ε are means over polarisations. The film is free-standing and has that mean ε, and the sunlight is AM1.5G. The sphere is far smaller than the wavelength, and a value for a range is a mean over photon energy. The dip is the lowest clear local minimum from 390 to 750 nm, and its place is only rough.", "The lowest plasmon is taken as the first energy at which ε₁ rises through zero with an ε₂ under 2, or under 5 if that zero is sharp. The strongest peak of energy loss can lie far higher. Over 8 eV ε₁ often grazes zero, so the plasmon can be many eV wide, and another zero could have counted. Its energy hasn't been tested against measurement."], "values": {"unscreened_plasma_energy_of_free_electrons_eV": 3.55, "least_unscreened_plasma_energy_over_polarisations_eV": 3.3, "polarisation_of_plasmon_and_onset": "along c", "lowest_plasmon_eV": 11.53, "interband_onset_eV": null, "reflectance_percent": {"450 nm": 46, "550 nm": 52, "633 nm": 60, "650 nm": 61}, "permittivity_at_633_nm": {"ε1": -4.5, "ε2": 18}, "dip_in_reflectance": {"wavelength_nm": 490, "reflectance_percent": 41}, "interband_ε2": {"0.5 eV": 42, "0.75 eV": 39, "1 eV": 23, "1.25 eV": 13, "1.5 eV": 13, "2 eV": 17, "3 eV": 9.1, "5 eV": 4.0}, "plasmonic_quality_−ε1/ε2_at_633_nm": 0.25, "colour_CIELAB": {"L*": 77, "a*": 6, "b*": 9, "C*": 10}, "sunlight_absorbed_by_an_opaque_piece_percent": 41, "daylight_through_a_10_nm_film_percent": 36, "width_of_hyperbolic_range_eV": 0.0, "absorption_of_a_small_sphere_in_water_um2_per_um3": {"400 to 700 nm": 27, "700 to 1350 nm": 6.5}, "mean_interband_ε2_from_800_to_2500_nm": 24}, "structure": {"cell": {"a": 4.599, "c": 25.915}, "sites": [["Sr", "2g", 0, 0, 0.0799], ["Sr", "2g", 0, 0, 0.253], ["Sr", "2g", 0, 0, 0.4132], ["Zn", "1c", "1/3", "2/3", 0], ["Zn", "1e", "2/3", "1/3", 0], ["Zn", "2h", "1/3", "2/3", 0.3337], ["Al", "1d", "1/3", "2/3", 0.5], ["Al", "1f", "2/3", "1/3", 0.5], ["Al", "2h", "1/3", "2/3", 0.1638], ["Al", "2i", "2/3", "1/3", 0.1684], ["Al", "2i", "2/3", "1/3", 0.3324]], "relaxed_in": "r²SCAN", "starting_structure": "a calculated one from the Alexandria database"}, "ground_state": {"method": "r²SCAN", "program": "dft", "energy_above_hull_meV_per_atom": 46, "magnetic_order": "none"}, "notes_on_the_results": {"notes": ["The free electrons' plasma energy is 3.55 eV (3.3 across c and 4.0 along c). The plasmon is given for light polarised along c, where the crystal conducts best. That polarisation's ε₁ first rises through zero at 2.51 eV, but with an ε₂ of 5.1 that is too damped to count as a plasmon. The lowest zero that is sharp, or has little loss, is the plasmon at 11.53 eV.", "Up to 8 eV, the mean ε₂ of the transitions between bands has a local peak of 18 at 1.8 eV. For light polarised along c, the ε₂ of the transitions between bands is already over 1 at 0.3 eV, the lowest energy that is looked at, so no onset is given. A clear window, in which it stays under 1 just above the plasmon, is looked for only where the plasmon lies under 5 eV.", "At 633 nm, depending on the polarisation, it reflects 61% across c and 58% along c, a contrast of 3 points.", "The absorption of a small sphere of it in water has no strong, clear peak between 0.5 and 5 eV, but rises to 140 μm² per μm³ by 5 eV. The sphere's plasmon needs ε₁ near −3.5 and a small ε₂.", "From 3.44 eV to 4.94 eV, ε₁ is negative for one polarisation and positive for another, and that is the widest of several such stretches. But to count as hyperbolic it has to be larger in size than ε₂ in both, and no such range is 0.05 eV wide. Within that stretch it comes nearest at 4.44 eV, where ε is −5.4 + 5.0i across c and 1.4 + 5.2i along c."]}, "run_times": {"this_property": ["r²SCAN single point with independent-particle optics (18 atoms, 200 k-points, 228 bands, k·p interpolation between the k-points): 4.9 min on 4 vCPUs (Intel Xeon)."]}}